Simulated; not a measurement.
{"formula": "Ga2Sn", "space_group": "Fd-3m", "property": "Bader charges", "method": {"name": "r²SCAN, with Bader's analysis of the density", "program": "our DFT code", "known_error": "In our tests on over 100 crystals, our DFT code's and VASP's mean charges of an element differed by 0.01 e in the median, and by about 0.3 e at most, in perchlorates, where our DFT code's match a calculation with all the electrons."}, "notes": ["A Bader charge is not an oxidation state: in a salt it's usually smaller, and in an alloy it also counts how the atoms share the space.", "Our own script averages the atoms' charges, and gives any maximum of the density on a bond between two like atoms of a non-metal or metalloid to those atoms.", "Electrons between the atoms, as in an electride, count as an atom's unless the density has a maximum there.", "The values leave out spin–orbit coupling.", "The remaining notes are on the crystal's structure and ground state.", "r²SCAN puts grey tin, the reference for Sn, about 0.1 eV per atom too far below white tin, the metal (against the real difference in Mehl et al., arXiv:2010.07168). So a metal's formation energy can be about 0.1 eV too high for each Sn atom, as our fit to measured intermetallics also finds, with a wide scatter. That changes its energy above the hull only where elemental Sn is a competing phase."], "structure": {"origin_choice": 2, "cell": {"a": 7.974}, "sites": [["Ga", "16c", 0, 0, 0], ["Sn", "8b", 0.375, 0.375, 0.375]], "relaxed_in": "r²SCAN", "starting_structure": "a calculated one from the Open Quantum Materials Database"}, "values": {"mean_charges_e": {"Ga": -0.06, "Sn": 0.13}, "mean_basin_volumes_Å3": {"Ga": 18.9, "Sn": 25.7}}, "ground_state": {"method": "r²SCAN", "program": "our DFT code", "energy_above_hull_meV_per_atom": 216, "magnetic_order": "none"}, "repeats": [{"of": "Bader's analysis", "report": ["The program critic2 divided VASP's r²SCAN density of our DFT code's structure among the atoms by Bader's method.", "Bader charges, in e, as each element's mean: Ga −0.07 and Sn +0.14."]}], "run_times": {"this_property": ["Our DFT code, r²SCAN single point with Bader charges (6 atoms, 9×9×9 k-mesh): 12 s on 4 vCPUs (Intel Xeon)."]}}